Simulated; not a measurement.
{"formula": "Ta0.75Mo0.25", "space_group": "Im-3m", "property": "random alloy", "of": {"alloy": "Ta1-xMox", "x": 0.25}, "method": {"name": "r²SCAN on a special quasirandom cell of 60 atoms, at 0 K and without the entropy of mixing", "program": "The DFT code, and icet 4.0 for the arrangement", "known_error": "In our tests on six alloys of two metals, the mixing energy missed the measured or fitted one by 17 meV per atom on average, and by 48 in Cu–Au."}, "notes": ["Neither end member was found to have moments, and the cell was calculated without spin.", "The distances are means over each shared site's 8 nearest atoms.", "The formation energy is relative to bcc Mo and bcc Ta."], "structure": {"cell": {"a": 3.262}, "sites": [[{"Ta": 0.75, "Mo": 0.25}, "2a", 0, 0, 0]], "relaxed_in": "r²SCAN", "starting_structure": "one between the relaxed Ta and Mo, both begun in the structure of Ta, which is a measured one from the Crystallography Open Database"}, "values": {"mixing_energy_meV_per_atom": -77.2, "interaction_parameter_eV_per_shared_site": -0.412, "formation_energy_eV_per_atom": -0.077, "density_g_per_cm3": 15.29, "volume_Å3_per_atom": 17.35, "volume_above_vegards_law_percent": -0.4, "mean_nearest_neighbour_distances_Å": {"Ta–Ta": 2.85, "Ta–Mo": 2.8, "Mo–Mo": 2.79}}, "ground_state": {"method": "r²SCAN", "program": "dft", "energy_above_hull_meV_per_atom": 47}, "notes_on_the_results": {"notes": ["Among measured and predicted phases the hull is of Ta5Mo2 (C2/m) and Ta (P-42_1m), and lies 124 meV per atom below the end members in this structure, from which the mixing energy is taken.", "The mixing energy takes the end members on their usual meshes, and would be −77.5 meV per atom with them on the cell's own k-points. In our tests on small cells of metals, the k-points left errors of up to 4 meV per atom in the mixing energy.", "The structure is the supercell's average, in Ta's symmetry, and the atoms lie up to 0.12 Å from its sites. A learned potential took the relaxation's first steps, and DFT finished it.", "Another structure of this formula, one from Alexandria in space group Immm, lies 40 meV per atom below the crystal. That structure has a formation energy of −0.117 eV per atom and 17.3 Å³ per atom, and is listed with 4 atoms in its primitive cell. On its own mesh of k-points, that structure's gap is zero in r²SCAN."]}, "run_times": {"this_property": ["r²SCAN single point, 13 runs: from 1 s (1 atom, 15×15×15 k-mesh, light settings) to 19 s (1 atom, 6,000 k-points) on 4 vCPUs, summing to 61 s.", "r²SCAN single point (60 atoms, 100 k-points): 14 min on 16 vCPUs (AMD EPYC).", "r²SCAN relaxation, 5 runs (1 atom): from 4 s (14×14×14 k-mesh, 5 steps) to 11 s (24×24×24 k-mesh, 4 steps) on 4 vCPUs, summing to 33 s.", "r²SCAN relaxation (60 atoms, 48 k-points, 6 steps): 34 min on 16 vCPUs (AMD EPYC).", "r²SCAN single point with band energies, 2 runs (1 atom, 14×14×14 k-mesh): 2 s (bands at 376 k-points) and 2 s (bands at 413 k-points) on 4 vCPUs (Intel Xeon).", "r²SCAN single point with density of states (1 atom, 20×20×20 k-mesh): 2 s on 4 vCPUs (Intel Xeon).", "r²SCAN+SOC single point with density of states (1 atom, 20×20×20 k-mesh): 8 s on 4 vCPUs (Intel Xeon).", "The learned potential PET-MAD, first guess at the structure, which DFT may not use (1 atom): 10 s on 4 vCPUs (AMD EPYC).", "The learned potential PET-MAD, relaxations of the shaken end members, with the choice of their supercell (60 atoms): 46 s on 4 vCPUs (AMD EPYC).", "icet and the learned potential PET-MAD, search for a special quasirandom structure, and its relaxation to start DFT from (60 atoms): 29 s on 4 vCPUs (AMD EPYC).", "Together these used 13 vCPU-hours.", "Of these, the runs added for a random alloy's supercell used 13 vCPU-hours.", "Its runs, timed or not, include those on its pure end members."]}}